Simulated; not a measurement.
{"film": "W", "face": "W(110)", "precursor": "WBr5", "co_reactants": ["CH3CH(CH3)OH"], "about": "A calculated cycle of thermal atomic layer deposition (ALD), in growth on one face of the film itself, so it says nothing of nucleation on another material. Its values are calculated, and use a measurement only where they say so. The precursor and the process may never have been tried, and volatility wasn't calculated. * marks an adsorbed species, (g) a gas and (s) a solid. Formulas show which atoms are joined, and no multiple bonds.", "caveat": "In rev-vdW-DF2's tests of this slab with Cl, CO and an adatom, a finer k-mesh than the energies' moved an energy of adsorption by up to 0.04 eV (2.1%), a wider cell (where the site was the same) by 0.010 eV (0.5%), and more held layers by 0.02 eV (0.8%), where the percentages are of those energies' mean size.", "series": ["Thermal ALD on W(110) with CH3CH(CH3)OH, in which the metal's precursor changes", "Thermal ALD on W(110) from WBr5, in which the co-reactant changes", "Thermal ALD from WBr5 and CH3CH(CH3)OH, in which the film or its face changes"], "conditions": "WBr5 at 10 Pa for 2 s, then CH3CH(CH3)OH at 100 Pa for 10 s, each followed by 5 s in vacuum.", "method": {"slab": "The slab was cut from the crystal at rev-vdW-DF2's lattice (a = 3.172 Å), and is 6.7 Å thick, with its lowest 50% of atoms held.", "dft": "Plane-wave PAW DFT in our DFT code. Each adsorbed fragment and each step was calculated alone on a slab about 11 to 14 Å wide. Learned potentials proposed poses and paths, and rev-vdW-DF2 gave the structures and the adsorbates' harmonic vibrations. r²SCAN+rVV10, optB88-vdW and RPBE are single points on those. optB88-vdW is close kin to rev-vdW-DF2, so their agreement shows little. RPBE has no dispersion, and can leave a molecule unbound on those structures, which acts as a false barrier to its landing, so its kinetics means little for bulky precursors.", "network": "The steps were listed by rule: the loss of each ligand, the scissions of small fragments, chosen transfers of H and of ligands, and the ways to volatile products. A step outside that list may be faster. A metal complex or silane that any of our cycles doses is taken only in the pose in which it lands, even where a step makes it on the face. Some have a form that is lower by 0.2 to about 2 eV, so such a step can be far too slow. A larger ligand breaks down only by the one or two routes that a rough search with the learned potential PET-MAD found easiest, and takes H in one order. That choice matters: for one Ru precursor, adding other cycles' carbon fragments cut the growth 7 to 600 times, and the precursor's own deposition thousands of times.", "rates": "Harmonic transition-state theory, on the adsorbates' own modes less a saddle's lowest, with those under 50 cm⁻¹ raised to that, and ideal gases with their full entropy. There's no tunnelling, and equivalent paths count once. Diffusion and a molecule's landing in its adsorbed state are assumed to have no barrier. An atom joins or leaves a solid, with no barrier, as a bare adatom. On a flat face a lone one usually lies well above the solid, so the last ligand may leave more easily at a real step or island. A metal atom can also do so with one of the face's O, as at a kink, and in a further run with one halogen. Either can give etching, which may or may not be real. Where DFT's layers of a compound film's own elements, or of Al or Zn, gather into islands, atoms also pass straight between those and the solids, which can speed etching as well as growth, though a step's values are a lone adatom's. Other atoms first have to leave theirs.", "simulation": "Our own mean-field rate equations, with 15 sites a nm² and nothing fitted to measurements, ran from the clean face for up to 100 cycles. Residues can go on building up for thousands, so even a growth that isn't marked as still changing may later fall, or stop. By-products never return, one with a metal, Si or B but no C or H leaves no faster than its vapour pressure in that functional allows (where it isn't also a reactant, and the calculated solids and 100 Pa of O2 can make it up; RPBE's is often many powers of ten above the others', and can give false etching), and the face keeps its structure. In a cycle, residues stay on top and block the face, and a solid that their chemical potentials favour is only noted. The precursor was also run by itself, on the steps that all its cycles on this face share, and once more with its metal's carbides, nitrides, oxides and phosphides free to grow and one atomic layer of the film within reach. Any carbon of its own can also become graphite, with no barrier, in a third such run, and in no other. In those three its own O, and its N except on a nitride, are crowded as its other fragments are. No other solid has a surface of its own, so the model can miss the growth of an oxide that ends a real window. The cycles ended sooner only where they repeated exactly, or were very slow to integrate. Any others are marked as still changing if their deposit varied by over 5% plus 0.005 atoms a nm² in the last 30, unless they swing. A swing's mean can depend on the time steps. Bare foreign adatoms that are under 1e-20 a site name no solid, unless the face also holds islands of them, or bare carbon chains. A gas whose solids weren't calculated is assumed to have another halide's vapour pressure: WBr3 takes WCl3's, WBr4 takes WCl4's, WOBr4 takes WOCl4's, WOBr3 takes WOCl3's, WOBr2 takes WOCl2's, WO2Br2 takes WO2Cl2's, WOBr takes WOCl's and WO2Br takes WO2Cl's. In rev-vdW-DF2 at 300 °C, 37 pairs of one metal's like chlorides, bromides and iodides, of which at least one was under 100 Pa, differed by a mean 0.8 powers of ten (6% of the free energy of vaporisation), and Mo's and Rh's fluorides by up to 4.", "crowding": "A fragment's binding weakens as in DFT's layers of it, or of one with the same two or more atoms other than H, and steeply beyond the densest, which a small cell can make too sharp for a large ligand. Any other, and NH3, is raised by the layer's spreading pressure times its van der Waals footprint, and if it's volatile by at most its binding. Any attraction in DFT's layers is left out, unless single atoms gather into islands. A gas with a calculated vapour pressure counts as volatile above 1e-4 Pa, a sharp switch that can itself start or stop the growth. Only this cycle's own layers lend their curves, so another cycle on this face may crowd the same fragment differently. A molecule that may lie on top of the layer takes almost no room, so one that evaporates slowly can pile up past a layer. A metal complex's saddle is raised as its reactants are, and any other by the mean of its two sides. There are no hydrogen bonds between unlike species, so NH3 and H2O are hindered too much. In 5678 of our rev-vdW-DF2 calculations of a fragment or a saddle in a layer of another, made after this rule was chosen, the mean rise was 0.52 eV, and 0.80 eV by this rule, whose mean error was 0.50 eV (77% of the rises' mean size). 40% of those layers were of O, CO, Cl or F, and 75% on pure metals. A full layer can jam, since a step's products need their whole size in it, which can give a false lack of growth. Growth can be very sensitive to those sizes: making one residue 7% smaller cut one cycle's a hundredfold, and giving fragments that differ only in H their own sizes, in place of one, moved some onsets by over 200 K, in several functionals alike. The model also assumes that H crowds only H, that bare metal atoms crowd only each other, that a co-reactant's own O, N, halogen, Si, B, Al or Zn species crowd only each other (but for O beside a halide or oxide precursor), and that all the rest crowd each other. In DFT's layers those groups do crowd each other. The assumption stands in for a real layer's defects and for reactions on top of it, so the groups' amounts can add up to more than a real face holds. One further run has a single group. Where a layer was calculated in two cells, and its lone fragment binds more strongly in the wider one than in the narrower, that gain is left out, as is any smaller repulsion."}, "checks_against_measurements": ["This model missed our pass mark against published processes (70% of each outcome right, and temperatures within 50 K, better than guessing their median and 75% in order). So did an earlier version, whose cases guided its changes. It ran at its own doses, on flat faces, and is fitted to no case, but wasn't built blind to any. Growth counted, self-limited or not, at any temperature that the paper tried, unless one foreign solid stayed favoured. The figures are rev-vdW-DF2's. Its new cases are too few for a pass. Of 6 processes that grew the metal, it grew it in 3, but all of those are just old cases with one more dose. In 6 that grew an oxide or a nitride, it grew no metal, but nothing else either. For 7 precursors, its temperatures of decomposition were a mean 219 K from the published ones (42% of the absolute temperature; +162 K with its sign), or 120 K (23%; +40 K) if their carbon can become graphite, against 85 K for guessing their median. Many of the published ones are only upper bounds, and one is disputed. On the old cases, which are no test of the changes, it grew the metal in 19 of the 24 that did (RPBE in 4, and rev-vdW-DF2 in 2 if every adsorbate crowds every other), and wrongly in 3 of the 11 that didn't. It was off by 78 K (16%; +58 K) in 18 lowest reported temperatures of growth, against 47 K for guessing, and by 267 K (50%; +255 K) in 8 of decomposition, or 126 K (24%; +37 K) with graphite, against 86 K. Temperatures outside 50 to 650 °C count as those ends, and without graphite 9 of the 15 precursors didn't decompose below 650 °C. Most of the processes that grew the metal burn the ligands of Ru, Rh or Ir, and none confirms the model's growth from a chloride, or of a silicide or an aluminide.", "The model also missed our pass mark on published processes for Co, Cu, Ni, Pt, W and four nitrides, with no silicide or aluminide among them. They were listed beforehand, but the model was then changed after runs on closely related cycles, and a few weren't calculated. In rev-vdW-DF2 it grew the metal in 13 of 15 that did (7 if every adsorbate crowds every other, and 4 in RPBE), though two of those were only a Cu precursor's own decomposition. The count stayed at 13 until more of nitrogen's steps were added, which made it 14, but that came after these results had been seen, so the gain is no test. It grew the metal in just 2 of 12 more that had been set aside as poorer tests. It grew a conducting nitride in 2 of 10 that did, and only from 450 °C. Of 28 that gave an oxide, another nitride or nothing, it wrongly grew the conductor in 11 (4 with that crowding), and nothing in 14. With O₂ or O₃ as the only co-reactant, all 12 processes of Co, Cu, Ni and W really gave oxides, but it gave the metal in 7. It was off by a mean 122 K (23% of the absolute temperature; +89 K with its sign) in 11 lowest reported temperatures of growth, most of all on the nitrides, against 79 K for guessing their median. In 11 temperatures of decomposition, many only bounds and none on Cu or Ni, it was off by 264 K (51%; +264 K), or 135 K (26%; +84 K) with graphite, against 66 K. Those figures count as 650 °C the 2 that didn't grow below that, and the 7 that didn't decompose (1 with graphite).", "Against the tabulated enthalpies of 26 whole reactions of 12 precursors (halides, carbonyls and RuO₄), for each molecule of precursor, the mean absolute error was 1.57 eV (47% of the mean size) in rev-vdW-DF2, 1.59 (47%) in r²SCAN+rVV10, 1.94 (57%) in optB88-vdW and 1.76 (52%) in RPBE. Every one was too far uphill in every method, so the methods' spread doesn't show this error. VASP repeated three of them in all but RPBE, and was a further 0.05 to 0.36 eV uphill (2% to 13% of the error). In rev-vdW-DF2, 93 differences between them of over 0.3 eV (5.1 on average) were 15% off, and 95% had the right sign. So rev-vdW-DF2 missed our pass mark (0.5 eV and 15%). For 3 that burn two precursors' ligands, the mean absolute error was 5.53 eV (8.9% of the mean size) in rev-vdW-DF2, 4.46 (7.1%) in r²SCAN+rVV10, 5.67 (9.1%) in optB88-vdW and 4.88 (7.8%) in RPBE. So rev-vdW-DF2 missed our pass mark (the same).", "Against 15 barriers of small molecules on Ru, Rh, Ir and NiAl, derived from measurements (three are those of functionals that match molecular beams, one of them RPBE), the mean absolute error was 0.41 eV (46% of the mean size) in rev-vdW-DF2, 0.50 (55%) in r²SCAN+rVV10, 0.35 (39%) in optB88-vdW and 0.16 (18%) in RPBE. On average rev-vdW-DF2 put the 7 from the gas 0.56 eV (77%) too low, the 5 splittings on the surface 0.29 eV (31%) too low and the 3 recombinations 0.28 eV (22%) too high. In rev-vdW-DF2, 29 differences between them of over 0.2 eV (0.87 on average) were 58% off, and 86% had the right sign. So rev-vdW-DF2 missed our pass mark (0.2 eV and 25%, with differences under 50% off and 85% right in sign). RPBE met it. Trends between faces are barely tested. No measured case had a halogen, a precursor or a large ligand, or was on Mo or a silicide.", "Against 9 binding energies of H, O and small molecules on Ru, Rh and Ir, derived from measurements, the mean absolute error was 0.33 eV (29% of the mean size) in rev-vdW-DF2, 0.49 (43%) in r²SCAN+rVV10, 0.33 (29%) in optB88-vdW and 0.29 (25%) in RPBE. In rev-vdW-DF2, all of them were too strong. RPBE's error is mostly that of NH₃ and two alkanes, which it binds too weakly or not at all. In rev-vdW-DF2, 7 differences between them of over 0.2 eV (0.61 on average) were 25% off, and 100% had the right sign. So rev-vdW-DF2 missed our pass mark (0.2 eV and 25%, with differences under 50% off and 85% right in sign). Trends between faces are barely tested. No measured case had a halogen, a precursor or a large ligand, or was on Mo or a compound."], "this_network": {"fragments": 63, "steps": {"with a saddle": 86, "with no saddle on their lowest proposed path": 4, "with an estimated top": 3, "dropped, since a fragment of theirs falls apart by itself": 3}, "layers": 11}, "how_steps_are_given": "Each functional's list is the reaction energy and the barrier (electronic, in eV), and log10 of the rate constant per second at 200, 300 and 400 °C. All are for the bare face, and count from reactants that lie apart, so crowding changes them. A rate is the constant times each reactant's coverage, and a landing's is for one site at its dose's pressure. The bonds and the prefactor are rev-vdW-DF2's, and the prefactor goes with the electronic barrier at 300 °C. The lists of fastest steps rank only scissions, chosen transfers and desorption, and not additions or most other reverse steps, which may be faster.", "cycle": {"simulation": "rev-vdW-DF2's at 400 °C", "outcome": "no growth of W", "route": "A closed route for one unit of film, which doesn't run at any useful rate. It's pieced together from the commonest steps in any of that simulation's cycles, with a preference for taking up a co-reactant and for ordinary by-products.", "net": {"reaction": "WBr5(g) + 5/2 CH3CH(CH3)OH(g) → W(s) + 5/2 CH3C(CH3)O(g) + 5 HBr(g)", "electronic energy, and free energy at 200, 300 and 400 °C with each gas at 1 bar, in eV": {"rev-vdW-DF2": [2.75, -0.72, -1.3, -1.89], "r²SCAN+rVV10": [3.13, -0.34, -0.92, -1.5], "optB88-vdW": [3.03, -0.44, -1.03, -1.61], "RPBE": [2.23, -1.24, -1.82, -2.4]}, "agreement": "The functionals agree on the sign at 300 °C, where they differ by up to 0.90 eV, or 71% of its mean size.", "by_other_methods": {"about": "Enthalpy at 298 K, partly from measurement. The gases and the solid's free atoms are in each method, in Gaussians, with rev-vdW-DF2's vibrations. The atoms condense by their elements' measured enthalpies of sublimation (CRC Handbook, 2000), and a compound forms from its elements in rev-vdW-DF2. It has no spin–orbit coupling, whose lowering of a heavy atom would put deposition further downhill. No rate or simulation uses it. Against the tabulated enthalpies of 12 reductions of gaseous halides and oxides by H₂, the mean absolute error was 0.46 eV (20% of the mean size) in ωB97M-V, 0.55 (23%) in ωB97M(2) and 0.35 (15%) in CCSD(T). So ωB97M-V missed our pass mark (0.5 eV and 15%). On the 26 reactions by which the slabs' methods were checked, the mean absolute error was 0.72 eV (21% of the mean size) in ωB97M-V, 0.85 (25%) in ωB97M(2) and 0.32 (9.4%) in CCSD(T). On the 3 that burn ligands, the mean absolute error was 1.68 eV (2.7% of the mean size) in ωB97M-V, 1.68 (2.7%) in ωB97M(2) and 0.32 (2.1%) in CCSD(T) (on the 1 that gave a value). No scored case had Rh or Ir.", "enthalpy_at_25_°C_eV": {"CCSD(T)": 1.75, "ωB97M-V": 1.33, "ωB97M(2)": 2.19}}}, "doses": [{"dose": "WBr5", "sum": "WBr5(g) → W(s) + 5 Br*", "steps": [{"step": "WBr5(g) → WBr5*", "rev-vdW-DF2": [-6.15, 0.0, 3.5, 3.5, 3.4], "r²SCAN+rVV10": [-6.75, 0.0, 3.5, 3.5, 3.4], "optB88-vdW": [-5.93, 0.0, 3.5, 3.5, 3.4], "RPBE": [-3.9, 0.0, 3.5, 3.5, 3.4]}, {"step": "WBr5* → WBr2* + 3 Br*, with no saddle by assumption", "note": "Many starts of WBr5* fell apart as they relaxed on the learned potential PET-MAD, so the simulation lets it split and rejoin with no saddle, beside any path that has one. DFT didn't test that.", "reaction_energy_eV": {"rev-vdW-DF2": -2.55, "r²SCAN+rVV10": -2.72, "optB88-vdW": -2.51, "RPBE": -2.64}}, {"step": "WBr2* → WBr* + Br*", "rev-vdW-DF2": [0.02, 0.46, 7.9, 8.7, 9.3], "r²SCAN+rVV10": [-0.11, 0.44, 8.1, 8.9, 9.5], "optB88-vdW": [0.03, 0.49, 7.5, 8.4, 9.1], "RPBE": [-0.17, 0.55, 7.0, 8.0, 8.7], "bonds_at_the_saddle": "W–Br 2.93 Å", "log10_prefactor": 12.8}, {"step": "WBr* → W* + Br*", "rev-vdW-DF2": [-0.19, 0.23, 10.0, 10.4, 10.7], "r²SCAN+rVV10": [-0.2, 0.29, 9.4, 9.9, 10.3], "optB88-vdW": [-0.12, 0.26, 9.7, 10.2, 10.5], "RPBE": [0.14, 0.54, 6.8, 7.7, 8.4], "bonds_at_the_saddle": "W–Br 2.94 Å", "log10_prefactor": 12.5}, {"step": "W* → W(s)", "reaction_energy_eV": {"rev-vdW-DF2": -1.3, "r²SCAN+rVV10": -1.36, "optB88-vdW": -1.22, "RPBE": -1.2}}]}, {"dose": "CH3CH(CH3)OH", "sum": "5/2 CH3CH(CH3)OH(g) + 5 Br* → 5/2 CH3C(CH3)O(g) + 5 HBr(g)", "steps": [{"step": "CH3CH(CH3)OH(g) → CH3CH(CH3)OH*", "times": "5/2", "rev-vdW-DF2": [-1.04, 0.0, 5.0, 5.0, 4.9], "r²SCAN+rVV10": [-1.21, 0.0, 5.0, 5.0, 4.9], "optB88-vdW": [-1.09, 0.0, 5.0, 5.0, 4.9], "RPBE": [-0.25, 0.0, 3.5, 3.3, 3.1]}, {"step": "CH3CH(CH3)OH* → CH3CH(CH3)O* + H*", "times": "5/2", "rev-vdW-DF2": [-1.53, 0.29, 11.2, 11.5, 11.6], "r²SCAN+rVV10": [-1.74, 0.27, 11.4, 11.6, 11.8], "optB88-vdW": [-1.51, 0.33, 10.7, 11.1, 11.3], "RPBE": [-1.19, 0.45, 9.4, 10.0, 10.4], "bonds_at_the_saddle": "O–H 1.20 Å", "log10_prefactor": 14.0}, {"step": "CH3CH(CH3)O* → CH3C(CH3)O* + H*", "times": "5/2", "rev-vdW-DF2": [-0.12, 0.83, 5.5, 6.8, 7.7], "r²SCAN+rVV10": [-0.24, 0.82, 5.6, 6.9, 7.8], "optB88-vdW": [-0.04, 0.94, 4.4, 5.8, 6.9], "RPBE": [0.04, 0.98, 3.9, 5.5, 6.6], "bonds_at_the_saddle": "C–H 1.56 Å", "log10_prefactor": 14.1}, {"step": "CH3C(CH3)O* → CH3C(CH3)O(g)", "times": "5/2", "rev-vdW-DF2": [1.96, 1.96, -2.2, 1.3, 3.8], "r²SCAN+rVV10": [2.25, 2.25, -5.3, -1.2, 1.6], "optB88-vdW": [1.97, 1.97, -2.3, 1.3, 3.8], "RPBE": [0.73, 0.73, 10.9, 12.1, 13.0], "log10_prefactor": 18.6}, {"step": "Br* + H* → HBr*", "times": "5", "rev-vdW-DF2": [2.5, 2.52, -13.0, -8.4, -5.1], "r²SCAN+rVV10": [2.79, 2.8, -16.0, -10.8, -7.1], "optB88-vdW": [2.44, 2.51, -12.9, -8.2, -5.0], "RPBE": [2.34, 2.49, -12.7, -8.1, -4.8], "bonds_at_the_saddle": "Br–H 1.53 Å", "log10_prefactor": 13.8}, {"step": "HBr* → HBr(g)", "times": "5", "rev-vdW-DF2": [0.45, 0.45, 10.1, 10.8, 11.3], "r²SCAN+rVV10": [0.53, 0.53, 9.3, 10.1, 10.7], "optB88-vdW": [0.45, 0.45, 10.0, 10.7, 11.2], "RPBE": [0.0, 0.0, 13.0, 13.1, 13.1], "log10_prefactor": 14.7}]}]}, "competing_reactions": {"fastest_steps_of_each_reactant_and_ligand": {"WBr5*": [{"step": "WBr5* → WBr2* + 3 Br*, with no saddle by assumption", "values": "as above"}, {"step": "WBr5* → WBr4* + Br*", "note": "In DFT further bonds parted beyond its top.", "rev-vdW-DF2": [-1.13, 0.02, 12.1, 12.1, 12.1], "r²SCAN+rVV10": [-1.24, 0.02, 12.1, 12.1, 12.1], "optB88-vdW": [-1.11, 0.03, 12.0, 12.0, 12.1], "RPBE": [-1.01, 0.05, 11.8, 11.9, 12.0], "bonds_at_the_saddle": "W–Br 2.79 Å", "log10_prefactor": 12.3}, {"step": "WBr5* → WBr5(g)", "rev-vdW-DF2": [6.15, 6.15, -46.5, -35.2, -27.4], "r²SCAN+rVV10": [6.75, 6.75, -52.9, -40.5, -31.9], "optB88-vdW": [5.93, 5.93, -44.2, -33.3, -25.8], "RPBE": [3.9, 3.9, -22.5, -15.5, -10.6], "log10_prefactor": 18.8}], "CH3CH(CH3)OH*": [{"step": "CH3CH(CH3)OH* → CH3CH(CH3)O* + H*", "values": "as above"}, {"step": "CH3CH(CH3)OH* → CH3CH(CH3)OH(g)", "rev-vdW-DF2": [1.04, 1.04, 6.1, 7.8, 9.0], "r²SCAN+rVV10": [1.21, 1.21, 4.3, 6.3, 7.8], "optB88-vdW": [1.09, 1.09, 5.5, 7.4, 8.7], "RPBE": [0.25, 0.25, 13.0, 13.1, 13.1], "log10_prefactor": 17.0}, {"step": "CH3CH(CH3)OH* → CH3CH(CH2)OH* + H*", "rev-vdW-DF2": [-0.56, 0.68, 6.2, 7.2, 7.9], "r²SCAN+rVV10": [-0.76, 0.65, 6.4, 7.4, 8.1], "optB88-vdW": [-0.45, 0.77, 5.2, 6.4, 7.2], "RPBE": [-0.25, 0.9, 3.8, 5.2, 6.2], "bonds_at_the_saddle": "C–H 1.46 Å", "log10_prefactor": 13.1}]}, "the_precursor_alone": {"about": "One dose and purge of the precursor on the clean face at 400 °C, in rev-vdW-DF2's simulation.", "gases_given_off_less_taken_up_per_nm2": {"WBr5(g)": -1800, "WBr4(g)": 1800, "Br2(g)": 890, "Br(g)": 0.23}, "left_on_each_nm2": {"Br*": 8.7}, "doubt": "For its gases to leave at 400 °C, the model's crowding has to weaken their binding: WBr4's by at least 3.2 eV, Br2's by at least 3.0 eV and Br's by at least 1.8 eV. On a real face they may stay, or react in another way.", "one_of_its_routes": "WBr5(g) → WBr4(g) + 1/2 Br2(g)", "steps": [{"step": "WBr5(g) → WBr5*", "values": "as above"}, {"step": "WBr5* → WBr4* + Br*", "values": "as above"}, {"step": "WBr4* → WBr4(g)", "rev-vdW-DF2": [5.88, 5.88, -43.3, -32.6, -25.1], "r²SCAN+rVV10": [6.17, 6.17, -46.4, -35.1, -27.2], "optB88-vdW": [5.68, 5.68, -41.2, -30.8, -23.6], "RPBE": [3.65, 3.65, -19.6, -13.0, -8.4], "log10_prefactor": 19.1}, {"step": "2 Br* → Br2(g)", "times": "1/2", "note": "No minimum was found for Br2*, whose pieces stand for it.", "rev-vdW-DF2": [5.32, 5.32, -40.1, -30.3, -23.5], "r²SCAN+rVV10": [5.9, 5.9, -46.3, -35.5, -27.9], "optB88-vdW": [5.25, 5.25, -39.3, -29.7, -23.0], "RPBE": [4.37, 4.37, -29.9, -22.0, -16.4], "log10_prefactor": 16.4}]}, "by_thermodynamics": {"about": "Each reactant's most favourable overall reaction by itself or with the film, whatever its rate, among the calculated solids and this network's gases, by rev-vdW-DF2's free energy at 300 °C.", "WBr5": "none", "CH3CH(CH3)OH": {"reaction": "3.362 W(s) + CH3CH(CH3)OH(g) → 0.02128 W17O47(s) + 3 WC(s) + 4 H2(g)", "electronic energy, and free energy at 200, 300 and 400 °C with each gas at 1 bar, in eV": {"rev-vdW-DF2": [-1.14, -3.4, -3.68, -3.97], "r²SCAN+rVV10": [-0.8, -3.05, -3.33, -3.62], "optB88-vdW": [-1.2, -3.46, -3.74, -4.03], "RPBE": [0.18, -2.07, -2.36, -2.65]}, "agreement": "The functionals agree on the sign at 300 °C, where they differ by up to 1.38 eV, or 42% of its mean size."}}, "decomposition_in_the_gas": {"method": "Single points in Gaussian bases in our DFT code, on PBE0-D3(BJ) structures, for the single steps that a search with the learned potential OrbMol-v2 found likeliest. Saddles have transition-state theory's rates, and bonds that break without one a ceiling, from rejoining at every collision. The rates are for 10 Pa of the vapour in 100 Pa of N2, and are forward ones alone, so less is lost where the products rejoin. Surfaces, chains and routes of several steps aren't counted, and can be far faster. Against 5 measured rates of silanes' and aluminium alkyls' eliminations at high pressure, the rates were off by a mean factor of 18.1 in ωB97M-V, 19.8 in PBE0-D3(BJ) and 86.0 in r²SCAN-D4. As free-energy barriers, in ωB97M-V, 8 differences between them of over 0.2 eV (0.68 on average) were 29% off, and 100% had the right sign. So ωB97M-V missed our pass mark (tenfold, with differences under 50% off and 85% right in sign). No transition metal's rate was checked, nor the slowing at low pressure. These rates aren't in the simulation.", "WBr5": {"fastest_at_400_°C": "WBr5 → WBr4 + Br", "log10 of a ceiling on the calculated channels' forward rate per second at 200, 300 and 400 °C": {"ωB97M-V": [-2.6, 0.2, 1.9], "PBE0-D3(BJ)": [-5.3, -1.8, 0.4], "r²SCAN-D4": [-6.3, -2.6, -0.2], "ωB97M(2)": [-5.9, -2.2, 0.1], "CCSD(T)": [-4.8, -1.4, 0.7]}}, "CH3CH(CH3)OH": {"fastest_at_400_°C": "CH3CH(CH3)OH → CH3CHCH2 + H2O", "log10 of the calculated channels' forward rate per second at 200, 300 and 400 °C": {"ωB97M-V": [-16.1, -10.9, -7.3], "PBE0-D3(BJ)": [-15.7, -10.5, -6.9], "r²SCAN-D4": [-14.0, -9.2, -5.6], "ωB97M(2)": [-16.6, -11.3, -7.6], "CCSD(T)": [-16.9, -11.6, -7.8]}}}}, "simulated_growth": {"about": "Simulated every 25 °C. Growth is the metal's atoms a nm² in the last cycle, and counts from 0.15. It's unlimited, as in chemical vapour deposition, if it's over 30 or if a dose of the precursor by itself still deposits over a quarter as much after 200 to 1,900 s of it, on the shared steps, which lack any traps or routes that this cycle's add. That deposit may then still be changing, by tenfold or more. What one reactant deposits otherwise is named at about that share, and etching is a net loss of the metal. Such rates assume an endless supply of gas. Self-limited growth needn't be saturated, since the cycle may clear the residues that stop a reactant by itself. A window is where growth is self-limited, the metal's share of the deposit is within 9 at.% of the film's, the precursor doesn't go on depositing with its residues, and no foreign solid is named. One is named only if it's favoured at the end of every dose (in unlimited growth, of the precursor's), among the elements and the incomplete set of compounds, nearly all binary, that were calculated. The face also has to hold over one atom a nm² of each of its foreign elements, even if only in whole ligands, so a solid may be favoured within a window too. Of several, the one that gains most for each of its atoms is named, though another may be more stable. All four functionals put every checked deposition from a halide, a carbonyl or RuO4 too far uphill, by about half of its enthalpy's mean size, so a lack of growth, or etching, may be false even where they agree.", "doubt": "WBr4 (which is assumed to be as volatile as WCl4) leaves as fast as its vapour pressure in the model allows at 150 °C in rev-vdW-DF2; 200 °C in optB88-vdW. That rate is an upper bound, and the pressure can be several powers of ten off, so any etching, onset or end of growth there is unsure. Up to 400 °C the film is etched as WBr4 (which is assumed to be as volatile as WCl4) in only some functionals (375 to 400 °C in RPBE), so that may be their error.", "rev-vdW-DF2": {"outcomes": {"50 to 425 °C": "no growth of W", "450 to 500 °C": "unlimited growth", "525 °C": "no growth of W, with solid WC favoured", "550 to 575 °C": "etching, with solid WC favoured", "600 to 650 °C": "no growth of W, with solid WC favoured"}, "°C": [100, 150, 200, 250, 300, 350, 400], "W in a cycle": [0, 0, 0, 0, 0, 0, 0], "W from the precursor alone": [0, 0, 0, 0, 0, 0, 0], "still_changing_in_the_last_cycle": "525 to 600 and 650 °C", "at_400_°C_where_the_cycles_give_no_growth": {"left_on_each_nm2": {"Br*": 8.4}, "most_limiting_step": "2 Br* → Br2(g), in the dose and purge of WBr5. Its barrier on the bare face is 5.32 eV. Made ten times faster both ways, it raises the growth a few cycles later from 0.0028 to 0.14, the most of 11 tried that pile up no residue. Over the last 20 of 200 more cycles the mean growth is 0.14 with that haste, and 0.0028 without."}}, "r²SCAN+rVV10": {"outcomes": {"50 to 500 °C": "no growth of W", "525 °C": "self-limited growth", "550 °C": "unlimited growth, with solid C favoured", "575 to 650 °C": "no growth of W, with solid WC favoured"}, "°C": [100, 150, 200, 250, 300, 350, 400], "W in a cycle": [0, 0, 0, 0, 0, 0, 0], "W from the precursor alone": [0, 0, 0, 0, 0, 0, 0], "still_changing_in_the_last_cycle": "600 to 625 °C", "at_400_°C_where_the_cycles_give_no_growth": {"left_on_each_nm2": {"Br*": 8.8}}}, "optB88-vdW": {"outcomes": {"50 to 475 °C": "no growth of W", "500 to 575 °C": "etching, with solid WC favoured", "600 °C": "no growth of W, with solid WC favoured", "625 to 650 °C": "no growth of W, with solid C favoured"}, "°C": [100, 150, 200, 250, 300, 350, 400], "W in a cycle": [0, 0, 0, 0, 0, -0.012, -0.1], "W from the precursor alone": [0, 0, 0, 0, 0, 0, -0.069], "still_changing_in_the_last_cycle": "500 to 575 °C", "at_400_°C_where_the_cycles_give_no_growth": {"left_on_each_nm2": {"Br*": 7.7}}}, "RPBE": {"outcomes": {"50 to 350 °C": "no growth of W", "375 to 575 °C": "etching", "600 to 650 °C": "etching, with solid WC favoured"}, "°C": [100, 150, 200, 250, 300, 350, 400], "W in a cycle": [0, 0, 0, -0.006, -0.02, -0.1, -1.4], "W from the precursor alone": [0, 0, 0, 0, -0.015, -0.1, -1.5], "still_changing_in_the_last_cycle": "550 to 575 and 650 °C", "at_350_°C_where_the_cycles_give_no_growth": {"left_on_each_nm2": {"Br*": 6.8}}}, "rev-vdW-DF2, if every adsorbate crowds every other": {"50 to 425 °C": "no growth of W", "450 to 500 °C": "unlimited growth", "525 °C": "no growth of W", "550 to 625 °C": "etching, with solid WC favoured", "650 °C": "no growth of W, with solid WC favoured"}, "rev-vdW-DF2, if a metal atom can join or leave the film with one halogen, as at a kink": {"50 to 450 °C": "no growth of W", "475 to 500 °C": "etching", "525 to 575 °C": "etching, with solid WC favoured", "600 to 650 °C": "no growth of W, with solid WC favoured"}}, "one_simulated_cycle": {"about": "Cycle 27 of rev-vdW-DF2's simulation at 400 °C, on each nm². Only the largest amounts are given.", "doses": [{"dose": "WBr5", "gases_given_off_less_taken_up": {"WBr5(g)": -1800, "WBr4(g)": 1800, "Br2(g)": 890, "Br(g)": 0.23}, "left_after_its_purge": {"Br*": 8.7}}, {"dose": "CH3CH(CH3)OH", "gases_given_off_less_taken_up": {"Br2(g)": 0.14, "CH3CH(CH3)OH(g)": -0.012, "CH3C(CH3)O(g)": 0.012, "H2(g)": 0.012, "Br(g)": 0.0077}, "left_after_its_purge": {"Br*": 8.4}}]}, "simulated_window_up_to_400_°C": {"rev-vdW-DF2": "none", "r²SCAN+rVV10": "none", "optB88-vdW": "none", "RPBE": "none", "agreement": "No functional has one.", "rev-vdW-DF2, if every adsorbate crowds every other": "none", "rev-vdW-DF2, if a metal atom can join or leave the film with one halogen, as at a kink": "none"}}